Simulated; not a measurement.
{"formula": "GaGeTe", "space_group": "R-3m", "property": "point defect", "of": {"defect": "N on Te's site"}, "method": {"name": "HSE06 supercell at one k-point, with the atoms held where r²SCAN+rVV10 left them after a search in PBEsol, and corrected for its size", "program": "VASP 6.6.1, with our DFT code for the band gap and the permittivities, and pydefect 0.10.1 for the correction", "known_error": "Only two deep acceptors' levels were checked, which were 0.06 and 0.13 eV deeper than measured."}, "notes": ["Charges from +1 to −1 were calculated, in a supercell of 48 atoms whose images lie 10.7 Å apart. There, at one mean-value k-point, away from Γ, VASP relaxed eight defect structures with PBEsol, and then, with r²SCAN+rVV10, the best at each charge that the defect held. A relaxation stops, often at its first step in the second functional, once it is predicted to gain under 4 meV more in the first or 8 meV in the second, and that gain is counted. One that runs out of steps may have up to 50 meV left. The size correction (after Kumagai and Oba) uses a static permittivity of 8.3 to 12.7 by axis, from our DFT code's perturbation theory with r²SCAN. That functional gives this crystal a direct gap of only 0.55 eV, so the permittivity is a rough one, from a coarse k-mesh that avoids the points of high symmetry.", "Only the nearest neighbours are listed, so longer bonds may be left out.", "A shallow level's depth isn't the hybrid's own, since the model takes its mass and permittivity from the study in r²SCAN.", "The remaining notes are on the crystal's structure and ground state.", "Without spin–orbit coupling, a narrow gap in r²SCAN+rVV10 of a compound of Sb, Te, Hg or Tl can be too wide as well as too narrow."], "caution": "Some of these results are doubtful; see the notes after them.", "structure": {"cell": {"a": 4.05, "c": 35.078}, "sites": [["Ga", "6c", 0, 0, 0.2472], ["Ge", "6c", 0, 0, 0.178], ["Te", "6c", 0, 0, 0.3835]], "relaxed_in": "r²SCAN+rVV10", "starting_structure": "a calculated one from the Materials Project"}, "values": {"host_band_gap_eV": 0.9, "stable_charges": [0, -1], "transition_levels": [{"charges": "0/-1", "above_valence_band_eV": 0.03, "below_conduction_band_eV": 0.87, "kind": "shallow acceptor"}]}, "ground_state": {"method": "r²SCAN+rVV10", "program": "our DFT code", "energy_above_hull_meV_per_atom": 0, "magnetic_order": "none"}, "notes_on_the_results": {"notes": ["VASP then ran HSE06 on two of the defect's structures and on the perfect cell, with the atoms held. Those are the states that were stable in r²SCAN or might become so, and the hybrid hasn't tested any other charge. The valence-band top is the perfect cell's highest level, moved by r²SCAN's step from its k-point to the true top, and the gap of 0.9 eV is HSE06's by our DFT code. These values leave out spin–orbit coupling, which narrows the ground state's gap by 0.07 eV.", "As the Fermi level rises through the gap, the defect's charge goes from 0 to −1. (0/−1) is shallow: no deeper state of its hole was found, and a hydrogen-like model with a calculated band mass of 0.22 free-electron masses binds it by roughly 0.025 eV. No positive state was found to be stable in the gap.", "Counting from the valence-band top, the study from r²SCAN+rVV10's energies, in the same gap, has (0/−1) shallow, about 0.025 eV from the valence-band top by a hydrogen-like model.", "At a charge of −1, it has 3 Ga at 1.93 Å, where Te had 3 Ga at 2.66 Å, and lies 0.8 Å off the site.", "In HSE06 some of the charge is in a band at a charge of 0, so that state is left out.", "These further numbers aren't settled. A state at a charge of 0 isn't counted, since some of the charge is in a band. If it is counted, then by HSE06's own states, at 0 and −1, (0/−1) lies 0.16 eV inside the valence band. The energy of so spread a hole depends on the cell. At its one k-point, the perfect crystal's highest filled level lies 0.56 eV below the valence-band top, and the hole gains up to 0.10 eV by exchange with itself."]}, "run_times": {"this_property": ["Our DFT code, r²SCAN single point, 2 runs (6 atoms): 6 s (64 k-points) and 7 s (338 k-points) on 4 vCPUs (AMD EPYC).", "Our DFT code, r²SCAN single point with band energies, 3 runs (6 atoms): from 7 s (98 k-points, bands at 4 k-points) to 13 s (169 k-points, bands at 88 k-points) on 4 vCPUs (AMD EPYC), summing to 29 s.", "Our DFT code, HSE06 single point with band energies (6 atoms, 100 k-points, bands at 2 k-points): 15 min on 16 vCPUs (AMD EPYC).", "Our DFT code, r²SCAN DFPT permittivity and Born charges with their ground state (6 atoms, 64 k-points): 5.6 min on 4 vCPUs (AMD EPYC).", "Our DFT code, r²SCAN DFPT Γ-point phonons with their ground state (6 atoms, 64 k-points): 9.0 min on 4 vCPUs (AMD EPYC).", "pydefect, finite-size charge corrections, 8 runs: 2 to 3 s each on 4 vCPUs (AMD EPYC), summing to 17 s.", "Its runs, timed or not, include those on the perfect crystal, and the semilocal search for the defect's structures."]}}